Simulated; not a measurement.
{"formula": "MgMo2O4", "space_group": "Fd-3m", "property": "surface energy and band edges", "of": {"face": "(1 1 1)", "terminations": ["Mo, with Mg at 0.63 Å beneath it as cut", "Mg, with 4 O at 0.68 Å beneath it as cut"]}, "method": {"name": "r²SCAN+U (U = 2.7 eV on Mo) on a slab", "program": "dft"}, "notes": ["The cut breaks 9.0 Mo–O (2.14 to 2.15 Å) and 6.0 Mg–O (1.99 Å) bonds per nm², for the two new faces together.", "The slab's two sides differ, so its energy and stress are their means, and any pair of numbers is in the order of the terminations.", "With a U, the d or f electrons at a face may have several states, and no other was sought.", "The slab is bare and stoichiometric. A learned potential (PET-OMat) chose its cut and starting positions, from which r²SCAN+U relaxed it, with its middle held.", "The remaining notes are on the crystal's structure and ground state.", "The gap in r²SCAN+U may be too narrow, but a U on Mo or W can also open a gap in a crystal that is really a metal.", "r²SCAN+U can choose the wrong magnetic order, or give one to a crystal that really has none."], "caution": "Some of these results are doubtful; see the notes after them.", "structure": {"origin_choice": 2, "cell": {"a": 8.783}, "sites": [["Mg", "8a", 0.125, 0.125, 0.125], ["Mo", "16d", 0.5, 0.5, 0.5], ["O", "32e", 0.2558, 0.2558, 0.2558]], "relaxed_in": "r²SCAN+U (U = 2.7 eV on Mo)", "starting_structure": "a calculated one from the Materials Project", "slab": {"atoms": 112, "thickness_A": 20.3, "surface_cell": {"a": 6.18, "b": 10.81, "gamma": 90.0}}}, "values": {"mean_surface_energy_J_per_m2": null, "ionisation_energy_eV": null, "electron_affinity_eV": null}, "ground_state": {"method": "r²SCAN+U", "program": "dft", "energy_above_hull_meV_per_atom": 0, "magnetic_order": "antiferromagnetic"}, "notes_on_the_results": {"notes": ["The slab, or the cell that it's set against, may not have kept the crystal's state of spins and orbitals, since the slab has under a quarter of that cell's gap. So its figures are unreliable, and none is given as a value.", "The remaining notes are on the crystal's structure and ground state.", "In its magnetic order, a distortion strains the crystal by up to 1.0% and shifts atoms by up to 0.04 Å, which is averaged out in the structure that is given.", "A U works against bonds between atoms of Mo or W, and favours moments in their place: in our tests with r²SCAN, it removed the pairs of MoO₂'s measured structure, and took the real La₂Mo₂O₇ from 9 to 67 meV per atom above the hull. Here such atoms have moments and lie near enough to bond, so those moments, the structure and any gap may be false, and the crystal may seem more stable than it is."], "on_the_method": {"known_error": "None applies, since it gives no value."}}, "run_times": {"this_property": ["The learned potential PET-OMat, first guess at the structure, which DFT may not use (28 atoms): 9 s on 4 vCPUs (Intel Xeon).", "The learned potential PET-OMat, screening and relaxations of candidate slabs, 5 runs: from 11 s (at most 96 atoms) to 7.7 min (at most 200 atoms, 3 faces) on 16 vCPUs, summing to 18 min.", "r²SCAN+U single point, 18 runs (spin-polarised): from 23 s (56 atoms, 4 k-points, cell with vacuum) to 9.6 min (168 atoms, 9 k-points, cell with vacuum) on 16 vCPUs, summing to 55 min.", "r²SCAN+U single point, 4 runs (28 atoms, spin-polarised): from 25 s (48 k-points) to 50 s (105 k-points) on 4 vCPUs (AMD EPYC), summing to 2.6 min.", "r²SCAN+U single point, 5 runs (spin-polarised, cell with vacuum): from 7.7 min (84 atoms, 45 k-points) to 29 min (168 atoms, 25 k-points) on 32 vCPUs, summing to 73 min.", "r²SCAN+U relaxation in a fixed cell (84 atoms, 6 k-points, spin-polarised, cell with vacuum, 12 steps): 19 s on one H100 GPU.", "r²SCAN+U relaxation in a fixed cell, 7 runs (spin-polarised, cell with vacuum): from 2.0 min (56 atoms, 9 k-points, 10 steps) to 19 min (84 atoms, 24 k-points, 2 steps) on 16 vCPUs, summing to 55 min.", "r²SCAN+U relaxation in a fixed cell (112 atoms, 24 k-points, spin-polarised, cell with vacuum, 7 steps): 9.9 min on 32 vCPUs (AMD EPYC).", "HSE06 single point with band energies (28 atoms, 3×3×3 k-mesh, bands at 3 k-points, spin-polarised): 2.2 min on 16 vCPUs (Intel Xeon 6975P-C).", "PBEsol+U single point (28 atoms, 8 k-points, spin-polarised): 4 s on 4 vCPUs (AMD EPYC 9R45).", "HSE06 single point, 2 runs (spin-polarised): 87 s (28 atoms, 3×3×3 k-mesh) and 31 min (56 atoms, 4 k-points, cell with vacuum) on 16 vCPUs.", "HSE06 single point, 2 runs (spin-polarised, cell with vacuum): 91 min (84 atoms, 6 k-points) and 2.6 h (112 atoms, 4 k-points) on 32 vCPUs (AMD EPYC).", "r²SCAN+U single point with band energies, 2 runs (28 atoms, bands at 1 k-point, spin-polarised): 17 s (3×3×3 k-mesh) and 20 s (32 k-points) on 4 vCPUs (AMD EPYC).", "r²SCAN+U single point with band energies, 3 runs (spin-polarised, cell with vacuum): from 5.2 min (84 atoms, 16 k-points, bands at 20 k-points) to 17 min (168 atoms, 9 k-points, bands at 14 k-points) on 16 vCPUs (AMD EPYC), summing to 32 min.", "HSE06 single point, unfinished (84 atoms, 8 k-points, spin-polarised, cell with vacuum): 8.3 h on 32 vCPUs (AMD EPYC).", "Together these used 494 vCPU-hours and 19 s of an H100.", "These runs were for 6 cuts of its faces together."]}}